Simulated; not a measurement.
{"formula": "CrNi2Pt9", "space_group": "P4/mmm", "property": "altermagnetism and spin splitting", "method": {"name": "r²SCAN", "program": "dft", "known_error": "Its classing of a given order agreed with a second analysis for all 137 antiferromagnets in our tests, so it is as sure as the calculated order and structure."}, "notes": ["In the calculated order, spins are opposed in all of the Ni–Ni pairs at 3.81 Å and in all of the Cr–Cr pairs at 3.87 Å. The real crystal's pattern can be another.", "The values leave out spin–orbit coupling.", "The remaining notes are on the crystal's structure and ground state.", "r²SCAN puts the magnetic metals Cr, Fe and Co too low in energy beside many of their compounds, so one that has been made can seem unstable, most of all where that element is among its competing phases.", "r²SCAN can give a metal moments that are too large, or that the real one lacks, and can choose the wrong order."], "values": {"is_altermagnet": false, "largest_spin_moment_within_a_sphere_μB": 3.15}, "structure": {"cell": {"a": 3.87, "c": 11.584}, "sites": [["Cr", "1a", 0, 0, 0], ["Ni", "2g", 0, 0, 0.3356], ["Pt", "1c", 0.5, 0.5, 0], ["Pt", "2e", 0, 0.5, 0.5], ["Pt", "2h", 0.5, 0.5, 0.3347], ["Pt", "4i", 0, 0.5, 0.169]], "relaxed_in": "r²SCAN", "starting_structure": "a calculated one from the Alexandria database"}, "ground_state": {"method": "r²SCAN", "program": "dft", "energy_above_hull_meV_per_atom": 11, "magnetic_order": "antiferromagnetic"}, "notes_on_the_results": {"notes": ["It isn't an altermagnet, since a translation takes one spin's atoms to the other's, which makes the two spins' bands the same at every k-point. None of the orders that were searched is one."]}}